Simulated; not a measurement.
{"material": "amorphous Zn₄₀Si₃₃B₂₇ oxide", "family": "silicate glasses and oxynitrides", "design": {"base": "Zn", "second": "B", "second_percent": 27, "third": "Si", "third_percent": 33, "fourth": null, "fourth_percent": 0, "nitrogen": 0}, "nominal_atomic_percent": {"B": 10.95, "O": 59.43, "Si": 13.39, "Zn": 16.23}, "method": "One cell of this glass, which learned potentials quenched from the melt and DFT then relaxed. One cell's values scatter about the glass's. Springs kept the hot anions from pairing. So fast a quench leaves more disorder than a real glass has, and the composition may really crystallise or unmix. VASP then calculated the cells in r²SCAN+rVV10 at one k-point, without spin. A cell counts as relaxed if no force is over 0.15 eV/Å. A learned potential proposes how the ions follow a strain or a field, and directions in which it slides are pinned. That can leave one cell's modulus a fifth too high. The moduli are Voigt's averages, an upper bound. Neighbours are counted within 1.32 times the cation's usual distance to its three nearest anions, and their means are over the cations. The mean bond length averages each kind of bond's median. The formation energy is from the elements' crystals and molecules, whose runs had their own cutoff and k-meshes, with no correction. The electrons' responses are plain r²SCAN's. The spectrum is of independent electrons on a finer mesh, with the empty bands raised by HSE06's shift. Tauc's line is fitted where α is 30,000 to 200,000 per cm, and no gap is given where it ends well below the cells' lowest transitions. The index is at 633 nm, from ε∞ in a finite field, with that spectrum's dispersion.", "check_against_measurements": {"summary": "Against measurements on dense films and bulk glasses of oxides and oxynitrides, this method's mean error, and its root-mean-square error in a change, were: density 1% low and 5% (45 cases); Young's modulus 18% low and 21% (29 cases); index 1% high and 3% (34 cases); dielectric constant κ 3% low and 37% (76 cases); Tauc gap 13% low and 23% (31 cases, and 1 with no value). Over amorphous materials of all sorts, they were 1% high and 2% for 50 bond lengths, and 1% high and 13% for 53 coordination numbers. No formation energy or thermal conductivity was compared.", "properties": {"density": {"bar": "met", "least_change_taken_as_resolved": "12%"}, "Young's modulus": {"bar": "missed, with an error in a change of 21% (23% among films), against a bar of 11% and 64% for predicting no change", "least_change_taken_as_resolved": "26%"}, "refractive index": {"bar": "missed, with an error in a change of 4.1% among films, against a bar of 3.5% and 19% for predicting no change", "least_change_taken_as_resolved": "7%"}, "dielectric constant κ": {"bar": "missed, with an error in a change of 37% (45% among films), against a bar of 15% and 90% for predicting no change", "least_change_taken_as_resolved": "57%"}, "Tauc gap": {"bar": "missed, with an error in a change of 23%, against a bar of 9% and 39% for predicting no change", "least_change_taken_as_resolved": "26%"}, "mean bond length": {"bar": "missed, with an error in a change of 2.7% among films, against a bar of 2% and 22% for predicting no change", "least_change_taken_as_resolved": "4%"}, "mean coordination number": {"bar": "missed, with an error in a change of 13% (15% among films), against a bar of 10% and 69% for predicting no change", "least_change_taken_as_resolved": "17%"}}}, "atoms_in_the_cell": {"B": 10, "O": 57, "Si": 13, "Zn": 16}, "density_g_per_cm3": 3.14, "youngs_modulus_gpa": 50.536, "mean_coordination": 3.718, "mean_bond_length_angstrom": 1.727, "formation_energy_ev_per_atom": -2.354, "static_dielectric_constant": 5.929, "refractive_index": 1.604, "bulk_modulus_gpa": 36.679, "shear_modulus_gpa": 19.89, "electronic_dielectric_constant": 2.528, "hse06_gap_between_levels_at_gamma_ev": 4.542, "failures": [], "structure_from_the_learned_potential": {"cubic_cell_side_angstrom": 10.976, "positions_angstrom": {"B": [[1.963, 3.8, 1.66], [2.773, 8.06, 10.828], [9.117, 6.225, 7.39], [5.175, 4.213, 3.558], [10.537, 3.395, 0.955], [5.451, 10.862, 4.947], [3.319, 2.571, 6.241], [5.323, 9.959, 7.423], [2.933, 10.669, 4.474], [4.313, 4.485, 1.281]], "O": [[10.862, 0.64, 6.733], [10.183, 10.22, 10.633], [9.138, 7.165, 3.978], [10.175, 2.53, 2.051], [1.397, 8.386, 7.548], [2.187, 2.654, 2.353], [10.798, 3.684, 4.557], [3.956, 7.364, 10.676], [6.772, 6.625, 1.675], [2.954, 4.682, 1.382], [5.332, 10.593, 10.601], [5.06, 3.88, 2.251], [9.133, 9.997, 2.335], [3.583, 0.685, 1.26], [7.98, 6.744, 6.814], [4.716, 9.382, 1.931], [2.311, 1.67, 6.307], [9.584, 6.987, 0.846], [2.919, 9.495, 10.921], [8.926, 4.561, 3.169], [1.017, 0.609, 1.153], [1.461, 0.569, 8.814], [2.108, 0.325, 3.556], [6.325, 9.695, 8.323], [0.358, 3.051, 7.844], [5.849, 7.633, 4.299], [5.958, 6.353, 9.36], [0.992, 6.156, 2.89], [2.452, 9.889, 5.468], [4.27, 10.952, 4.309], [4.021, 9.869, 7.804], [4.573, 5.331, 4.059], [10.384, 6.649, 7.146], [9.943, 1.378, 9.094], [9.775, 3.533, 10.875], [5.725, 10.219, 6.132], [0.889, 8.761, 3.116], [0.735, 4.132, 1.104], [1.006, 7.06, 5.221], [9.355, 9.985, 8.129], [4.632, 2.168, 6.351], [2.92, 3.872, 6.048], [7.772, 0.239, 9.902], [4.108, 6.899, 6.168], [8.877, 5.19, 8.269], [3.214, 7.516, 3.757], [8.783, 1.928, 4.065], [5.809, 4.425, 6.875], [8.588, 10.875, 5.707], [4.91, 4.908, 0.151], [6.507, 0.507, 4.307], [7.262, 2.2, 6.201], [5.908, 3.412, 4.38], [7.413, 8.811, 10.63], [10.361, 9.046, 5.887], [1.547, 7.592, 10.888], [3.465, 5.406, 8.877]], "Si": [[4.457, 5.97, 9.957], [1.584, 7.46, 3.689], [4.445, 6.843, 4.586], [5.923, 3.102, 5.976], [2.254, 1.043, 2.116], [0.343, 7.829, 6.518], [4.208, 10.26, 0.734], [9.29, 10.918, 9.472], [0.282, 1.449, 8.121], [7.782, 1.139, 5.061], [9.8, 10.388, 6.628], [6.648, 10.028, 9.876], [9.638, 3.173, 3.504]], "Zn": [[10.024, 8.864, 3.571], [0.466, 6.587, 1.045], [6.989, 6.956, 10.83], [2.501, 10.937, 7.206], [7.57, 7.272, 5.046], [1.221, 10.478, 10.493], [3.872, 5.173, 7.088], [8.518, 6.197, 2.242], [10.072, 3.941, 9.079], [10.488, 5.67, 4.112], [5.836, 8.052, 2.321], [6.9, 5.493, 7.966], [3.129, 8.435, 6.748], [10.22, 0.406, 1.785], [9.151, 8.845, 0.744], [1.018, 3.221, 5.952]]}}, "structure_relaxed_by_dft": {"cubic_cell_side_angstrom": 10.874, "positions_angstrom": {"B": [[1.914, 3.839, 1.638], [2.707, 7.971, 10.787], [9.032, 6.17, 7.282], [5.187, 4.124, 3.486], [10.382, 3.406, 0.926], [5.387, 10.712, 4.896], [3.327, 2.522, 6.203], [5.299, 9.81, 7.378], [2.849, 10.58, 4.468], [4.283, 4.421, 1.22]], "O": [[10.741, 0.636, 6.672], [10.045, 10.132, 10.6], [9.066, 7.133, 3.943], [10.054, 2.555, 2.032], [1.412, 8.219, 7.535], [2.096, 2.711, 2.376], [10.692, 3.665, 4.543], [3.915, 7.299, 10.7], [6.638, 6.45, 1.594], [2.927, 4.686, 1.345], [5.212, 10.535, 10.471], [5.002, 3.779, 2.189], [9.016, 9.936, 2.409], [3.505, 0.752, 1.273], [7.918, 6.77, 6.74], [4.689, 9.383, 1.957], [2.303, 1.641, 6.295], [9.296, 6.854, 0.712], [2.843, 9.413, 0.011], [8.742, 4.496, 3.235], [0.951, 0.664, 1.162], [1.441, 0.547, 8.768], [2.024, 0.386, 3.578], [6.302, 9.536, 8.274], [0.367, 3.041, 7.782], [5.833, 7.675, 4.14], [6.032, 6.391, 9.363], [0.893, 6.099, 2.796], [2.38, 9.767, 5.446], [4.187, 10.864, 4.308], [3.999, 9.735, 7.775], [4.707, 5.292, 3.99], [10.321, 6.471, 6.959], [9.834, 1.382, 9.028], [9.589, 3.544, 10.769], [5.686, 10.063, 6.078], [0.921, 8.713, 3.033], [0.692, 4.153, 1.028], [1.08, 6.983, 5.124], [9.287, 9.86, 8.096], [4.633, 2.114, 6.348], [2.937, 3.825, 5.955], [7.658, 0.255, 9.825], [4.139, 6.864, 6.016], [8.756, 5.175, 8.196], [3.215, 7.371, 3.568], [8.769, 1.813, 4.032], [5.825, 4.388, 6.759], [8.503, 10.655, 5.644], [4.865, 4.792, 0.066], [6.446, 0.444, 4.244], [7.256, 2.12, 6.15], [5.867, 3.274, 4.311], [7.27, 8.742, 10.678], [10.317, 8.919, 5.846], [1.471, 7.51, 10.795], [3.557, 5.567, 8.702]], "Si": [[4.51, 5.997, 9.886], [1.589, 7.375, 3.56], [4.481, 6.817, 4.43], [5.92, 3.029, 5.916], [2.178, 1.101, 2.135], [0.403, 7.69, 6.445], [4.132, 10.222, 0.753], [9.175, 10.823, 9.418], [0.283, 1.439, 8.059], [7.731, 1.045, 5.003], [9.724, 10.244, 6.589], [6.552, 9.92, 9.833], [9.527, 3.137, 3.507]], "Zn": [[9.992, 8.844, 3.617], [0.331, 6.419, 0.925], [7.369, 6.751, 10.706], [2.5, 10.809, 7.192], [7.485, 7.37, 4.998], [1.166, 10.368, 10.447], [3.901, 5.148, 6.94], [8.322, 6.132, 2.34], [9.913, 3.875, 8.965], [10.369, 5.636, 4.138], [5.771, 7.97, 2.053], [6.776, 5.541, 7.871], [3.133, 8.31, 6.707], [10.048, 0.465, 1.793], [9.007, 8.79, 0.847], [1.031, 3.213, 5.904]]}}, "run_times": ["melt and quench on the learned potential PET-MAD-S 1.6 (with VASP's single points, to correct its pressure), 6 runs (96 to 101 atoms): 2,962 to 5,077 s each on 16 vCPUs (AMD EPYC).", "r²SCAN+rVV10 relaxation in VASP, 6 runs (96 to 101 atoms): 396 to 2,403 s each on 16 vCPUs (AMD EPYC, Intel Xeon).", "r²SCAN response to a field in VASP, 4 runs (96 to 101 atoms): 776 to 1,784 s each on 16 vCPUs (AMD EPYC, Intel Xeon).", "r²SCAN response to a field in VASP (again, by damped steps, as the Born charges had missed their sum rule) (96 atoms): 1,063 s on 16 vCPUs (Intel Xeon).", "r²SCAN+rVV10 force constants in VASP, 4 runs (96 to 101 atoms): 983 to 1,750 s each on 16 vCPUs (AMD EPYC, Intel Xeon).", "r²SCAN+rVV10 elastic constants in VASP, 6 runs (96 to 101 atoms): 1,711 to 4,990 s each on 16 vCPUs (AMD EPYC, Intel Xeon).", "HSE06 levels in VASP, 4 runs (96 to 101 atoms): 137 to 244 s each on 16 vCPUs (AMD EPYC, Intel Xeon).", "r²SCAN optical spectrum in VASP, 4 runs (96 to 101 atoms): 784 to 1,802 s each on 16 vCPUs (AMD EPYC, Intel Xeon)."]}